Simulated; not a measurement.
{"formula": "SrBi2Ta2O9", "space_group": "Cmc2_1", "property": "a dopant's or impurity's charge states, levels and formation energy", "of": {"defect": "B on Sr's site"}, "series": ["Guests on Sr's site in SrBi2Ta2O9 (Cmc2_1)", "B on Sr's site in different crystals"], "results": {"r²SCAN": {"method": {"name": "r²SCAN supercell at one k-point, searched from several starting structures in PBEsol, corrected for its size, and set against HSE06's band edges, with the energies of the states that are stable or nearly so from a larger supercell of 252 atoms", "program": "VASP 6.6.1 for the supercells and the alignment of the band edges, and our DFT code for the host's permittivities, gap in HSE06 and competing phases, with our own scripts for the search, the relaxations and the size correction", "known_error": "As it's run here, 16 levels of single donors were 0.12 eV from measured ones on average, or 39% of their mean depth. It gave no value for 4 more, which may be the harder ones. The tests of the method as it's run here weren't blind: the calculation, and our rules for which values count, were refined after results on those cases had been seen, though nothing was fitted to them. With earlier builds and no larger supercell, a blind test missed our pass mark on 20 donors, whose depths were 0.15 eV from measured ones on average (75% of the mean depth). Formation energies were checked only for 8 interstitial 3d metals in Si, and were 0.43 eV (16%) from measured ones on average, and mostly too low.", "formation_energies": "They are VASP's, all lowered by 0.06 eV, which is our DFT code's difference from it on single points at a charge of +1, each with its own elements. That is because VASP's PAW files here are lighter."}, "values": {"host_band_gap_in_HSE06_eV": 3.77, "stable_charges": [1, 0], "transition_levels": [{"charges": "+1/0", "rests_on": "a hydrogen-like model with r²SCAN's band mass", "above_valence_band_eV": 3.77, "below_conduction_band_eV": 0.0, "kind": "shallow donor"}], "formation_energy_with_fermi_level_at_valence_band_top_eV": {"+1": -0.83, "0": 2.93}, "formation_energy_with_fermi_level_in_mid_gap_eV": 1.05, "growth_for_these_energies": {"favours_the_defect": "most", "chemical_potentials_from_elements_at_0_K_eV": {"B": -3.26, "Sr": -5.01}, "in_equilibrium_with": ["elemental Bi", "solid BiTaO₄ from the Materials Project", "solid SrB₄O₇ from the Materials Project", "solid SrTa₂O₆ from the Materials Project"]}}, "bader_charges": {"method": "Bader's partition of r²SCAN's density in our DFT code, on VASP's structures and spins, in units of e. They are usually much smaller than formal charges.", "by_the_cell's_charge": {"+1": {"guest": 2.39, "atom_that_it_replaces": 1.63, "nearest_neighbours": [{"element": "O", "count": 3, "mean_charge": -1.54, "in_the_perfect_crystal": -1.37}]}}}, "second_code": {"method": "Our DFT code repeated the stable states in r²SCAN as single points on VASP's structures and spins, with its own PAW files and its own energies of the elements. It then searched each for a lower electronic state, with the spin free and the atoms held. The structures, the band edges, any change in a larger supercell and any hydrogen-like estimate are taken from the first calculation, so those aren't checked.", "formation_energy_from_the_elements_in_mid_gap": {"VASP_eV": 2.86, "dft_eV": 2.8, "difference_as_percent": -1.9}, "search_by_charge": {"+1": "It found no state more than 0.05 eV lower."}}}, "HSE06": {"method": {"name": "HSE06 supercell at one k-point, with the atoms relaxed from where r²SCAN left them after a search in PBEsol, and corrected for its size, with r²SCAN's changes of energy in a larger supercell of 252 atoms", "program": "Our DFT code, after the semilocal runs in VASP 6.6.1, with our own scripts for the search, the relaxations and the size correction", "known_error": "As it's run here, 19 levels of single donors were 0.10 eV from measured ones on average, or 32% of their mean depth. It gave no value for 1 more, which may be the harder ones. The tests of the method as it's run here weren't blind: the calculation, and our rules for which values count, were refined after results on those cases had been seen, though nothing was fitted to them. With an earlier build of VASP, no larger supercell and the atoms held, a blind test missed our pass mark on 20 donors, whose depths were 0.13 eV from measured ones on average (59% of the mean depth)."}, "values": {"host_band_gap_eV": 3.76, "stable_charges": [1, 0], "transition_levels": [{"charges": "+1/0", "rests_on": "a hydrogen-like model with r²SCAN's band mass", "above_valence_band_eV": 3.76, "below_conduction_band_eV": 0.0, "kind": "shallow donor"}]}}, "DD-RSH-CAM": {"method": {"name": "DD-RSH-CAM supercell at one k-point, with the atoms relaxed from where r²SCAN left them after a search in PBEsol, and corrected for its size, with r²SCAN's changes of energy in a larger supercell of 252 atoms", "program": "Our DFT code, after the semilocal runs in VASP 6.6.1, with our own scripts for the search, the relaxations and the size correction", "known_error": "As it's run here, 20 levels of single donors were 0.15 eV from measured ones on average, or 50% of their mean depth, and mostly too deep. The tests of the method as it's run here weren't blind: the calculation, and our rules for which values count, were refined after results on those cases had been seen, though nothing was fitted to them. With an earlier build of VASP, no larger supercell and the atoms held, a blind test missed our pass mark on 17 donors, whose depths were 0.19 eV from measured ones on average (79% of the mean depth)."}, "values": {"host_band_gap_eV": 4.43, "stable_charges": [1, 0], "transition_levels": [{"charges": "+1/0", "rests_on": "a hydrogen-like model with r²SCAN's band mass", "above_valence_band_eV": 4.43, "below_conduction_band_eV": 0.0, "kind": "shallow donor"}]}}}, "agreement": "The functionals r²SCAN, HSE06 and DD-RSH-CAM agree that this defect can turn positive (a donor level), and that it is stable at a charge of +1 and 0. A level counts here however deep it is, and needn't dope the crystal. The one level that can be compared is (+1/0): r²SCAN, HSE06 and DD-RSH-CAM make it shallow by the same hydrogen-like model, and differ by under 1% of the gap. These results aren't independent: the hybrids start from r²SCAN's structures and spins, or from each other's, and try no other charge, and r²SCAN takes HSE06's band edges.", "formation_energy_from_the_elements_in_mid_gap": {"about": "The guest comes from its element at 0 K, and any atom that it replaces returns to its own, so no compound limits their chemical potentials. The Fermi level is in the middle of HSE06's gap, and each method has its own lowest charge there. The elements have r²SCAN's structures and magnetic orders in each method, but for weak moments and moves worth under 0.05 eV, and any change that r²SCAN found in a larger supercell is added in each. Unless it's noted otherwise, the r²SCAN and rev-vdW-DF2 values are VASP's, shifted by our DFT code's difference from it on single points in r²SCAN. The HSE06 value comes from the same code and supercells as its levels, with no dispersion forces. The rev-vdW-DF2 value comes from single points in VASP on r²SCAN's structures and spins, at each charge within 0.5 eV of the lowest in r²SCAN. HSE06's and rev-vdW-DF2's formation energies haven't been checked against measurements.", "r²SCAN": {"program": "VASP, shifted towards our DFT code", "charge": 1, "energy_eV": 2.8}, "HSE06": {"program": "our DFT code", "charge": 1, "energy_eV": 2.41, "by_charge_with_fermi_level_at_valence_band_top_eV": {"+1": 0.53}}, "rev-vdW-DF2": {"program": "VASP, shifted towards our DFT code", "charge": 1, "energy_eV": 2.85}, "agreement": {"on_the_sign": "they agree", "spread_eV": 0.44, "spread_as_percent_of_the_mean_size": 16}}, "explaining_quantities": {"about": "These are for the first supercell, and the charges that came out stable, except those whose energy is only an estimate. Each functional relaxes from the last one's structure, and stops once it's predicted to gain under 8 meV more (16 in r²SCAN, after its first step), so distances may be a few hundredths of an Å off its own minimum, or still the last one's. One k-point can split bonds that should be equal, by as much as 6% for a soft centre in a narrow gap, and so a splitting of that size doesn't show a real distortion. A guest's move off its site may be false too. Orbitals are Kohn–Sham ones at the supercell's one k-point, which misses the band edges, and count from that functional's own valence-band top with no correction for the cell's charge, so they aren't transition levels. The nearest atoms needn't all be bonded.", "host_band_edges_on_r²SCAN's_structure_with_the_mean_potentials_aligned": {"r²SCAN": {"valence_band_top_eV": 0.0, "conduction_band_bottom_eV": 2.92}, "HSE06": {"valence_band_top_eV": -0.57, "conduction_band_bottom_eV": 3.2}}, "host_static_permittivity_in_r²SCAN_principal_values": [65.8, 75.7, 85.4], "r²SCAN": {"moments_and_shares": "within VASP's atomic spheres", "nearest_atoms_of_the_replaced_atom_Å": {"O": [2.52, 2.58, 2.58, 2.61, 2.61, 2.7, 2.78, 2.78, 2.88, 3.0, 3.0, 3.03]}, "by_charge": {"+1": {"nearest_atoms_Å": {"O": [1.37, 1.39, 1.42, 3.02, 3.02, 3.15, 3.16, 3.25], "Ta": [2.71, 2.73, 3.37], "Sr": [2.72]}, "guest_off_its_site_Å": 1.59, "largest_move_of_a_host_atom_Å": 0.6, "the_cell's_moment_μB": 0, "highest_filled_orbital": {"eV": -0.03, "percent_on_the_guest": 0}, "lowest_empty_orbital": {"eV": 3.35, "percent_on_the_guest": 0}}}}, "HSE06": {"moments_and_shares": "Hirshfeld's and Voronoi's, in our DFT code", "nearest_atoms_of_the_replaced_atom_Å": {"O": [2.52, 2.58, 2.58, 2.59, 2.6, 2.69, 2.78, 2.78, 2.88, 2.96, 2.96, 3.04]}, "by_charge": {"+1": {"nearest_atoms_Å": {"O": [1.36, 1.37, 1.4, 3.0, 3.01, 3.12, 3.15, 3.24], "Ta": [2.69, 2.7, 3.35], "Sr": [2.7]}, "guest_off_its_site_Å": 1.61, "largest_move_of_a_host_atom_Å": 0.6, "the_cell's_moment_μB": 0, "highest_filled_orbital": {"eV": -0.01, "percent_on_the_guest": 0}, "lowest_empty_orbital": {"eV": 4.25, "percent_on_the_guest": 0}}}}, "DD-RSH-CAM": {"moments_and_shares": "Hirshfeld's and Voronoi's, in our DFT code", "nearest_atoms_of_the_replaced_atom_Å": {"O": [2.53, 2.58, 2.58, 2.59, 2.59, 2.7, 2.78, 2.78, 2.88, 2.91, 2.91, 3.03]}, "by_charge": {"+1": {"nearest_atoms_Å": {"O": [1.35, 1.36, 1.39, 2.97, 2.98, 3.09, 3.14, 3.23], "Ta": [2.67, 2.68, 3.33], "Sr": [2.67]}, "guest_off_its_site_Å": 1.64, "largest_move_of_a_host_atom_Å": 0.61, "the_cell's_moment_μB": 0, "highest_filled_orbital": {"eV": -0.03, "percent_on_the_guest": 0}, "lowest_empty_orbital": {"eV": 4.94, "percent_on_the_guest": 0}}}}}, "structure": {"host": {"relaxed_in": "r²SCAN", "relaxed_by": "our DFT code", "cell": {"a": 25.143, "b": 5.553, "c": 5.558}, "sites": [["Sr", "4a", 0, 0.2478, 0], ["Bi", "8b", 0.1999, 0.2819, 0.0875], ["Ta", "8b", 0.0833, 0.2521, 0.4973], ["O", "4a", 0, 0.2068, 0.4833], ["O", "8b", 0.0675, 0.4914, 0.7453], ["O", "8b", 0.0836, 0.0127, 0.2263], ["O", "8b", 0.1567, 0.317, 0.4776], ["O", "8b", 0.2503, 0.0204, 0.2961]], "starting_structure": "a measured one from the Crystallography Open Database"}, "defect_in_r²SCAN": {"supercell_vectors_Å": [[0.0, 0.0, -11.117], [0.0, 11.105, -5.558], [12.571, -2.776, 0.0]], "the_16_nearest_atoms_from_the_guest_by_charge_Å": {"+1": [["O", 0.54, -0.97, -0.81], ["O", 0.54, 0.68, 1.08], ["O", -1.42, -0.03, 0.04], ["Ta", -1.7, -1.77, -1.14], ["Sr", 0.57, -1.84, 1.92], ["Ta", -1.69, 1.18, 1.79], ["O", -1.35, 2.66, 0.49], ["O", 3.0, -0.23, 0.27], ["O", -1.63, -0.47, -2.65], ["O", -1.18, -2.91, 0.35], ["O", -1.44, -0.4, 2.89], ["Ta", 2.76, -1.65, -1.02], ["Ta", 2.75, 1.11, 1.68], ["O", 2.37, 2.59, 0.43], ["O", -1.17, 2.41, -2.4], ["O", 2.22, -2.98, 0.32]]}}}, "notes": {"on all the methods": ["Charges from +1 to −1 were calculated, in a supercell of 112 atoms whose images lie 11.1 Å apart. There, at one mean-value k-point, away from Γ, VASP relaxed 54 defect structures with PBEsol, and then, with r²SCAN, the best at each charge that the defect held. A relaxation stops, often at its first step in the second functional, once it is predicted to gain under 4 meV more in the first or 8 meV in the second (16 after its first step), and that gain is counted. One that runs out of steps may have up to 50 meV left. The size correction (after Kumagai and Oba) uses a static permittivity of 66 to 85 by axis. Of the structures in PBEsol, 24 began from random distortions, at charges of +1 and 0, and ten of these came to no usable end. Where PBEsol left other forms near the best there, the lowest few were relaxed in r²SCAN too. Last, six in PBEsol began from the best structure of a nearby charge. That stage, with its finds carried to nearby charges, lowered the first supercell's own state by 1.32 eV at +1.", "Only the nearest neighbours are listed, so longer bonds may be left out.", "Every value leaves out spin–orbit coupling, which in r²SCAN narrows the host's gap by 0.02 eV (1%).", "The host was relaxed with its symmetry kept. On a coarser k-mesh that both codes took, VASP's gap with the supercell's PAW files differs from our DFT code's in HSE06 by −0.061 eV (−1.6%), and in DD-RSH-CAM by −0.062 eV (−1.4%). The conduction-band bottom is set by our DFT code's gap, so depths below it from VASP's cells would change by as much against VASP's own.", "DD-RSH-CAM's share of exact exchange comes from the electronic permittivity in r²SCAN, and wasn't made self-consistent. Fitted to the screening in the random-phase approximation on r²SCAN's bands, its inverse range is 1.40 Å⁻¹.", "The search can still miss a lower structure. In 91 settled defects of a random sample, twelve further random starting structures at each charge that they held lowered the least energy at some Fermi level by over 0.1 eV in 11, in r²SCAN's first supercell. The median of those falls was 0.4 eV (17% of the gap), and the largest 1.9 eV. Counting unstable charges too, 27 of 424 states fell by over 0.1 eV. This record's values include no such further random structures.", "To scale any error here, 0.1 eV is 2.7% of this crystal's gap in HSE06. The tests and other runs of ours that the methods' notes cite mostly used earlier builds of the programs."], "on r²SCAN": ["Aligned by the mean electrostatic potential, HSE06's valence-band top lies 0.57 eV below r²SCAN's, and its conduction-band bottom 0.28 eV above r²SCAN's, whose gap is 2.92 eV with the supercell's settings. Unless it is said below, a deep level stays put while those edges move, so its depth changes by that edge's shift.", "With r²SCAN, VASP also relaxed the states that are stable or nearly so in a larger supercell, of 252 atoms whose images lie 15.1 Å apart, and corrected them likewise. That changed their energies by −0.03 eV at +1. The results include those changes, while the structures are the first cell's. Any other charge takes the change of the nearest one that was repeated. Counting from the valence-band top, the first cell alone gave (+1/0) shallow, under 0.01 eV from the conduction-band bottom by a hydrogen-like model.", "The level (+1/0) is shallow: no deeper state of its electron was found by a search that began in PBEsol, and a hydrogen-like model with a calculated band mass of 0.54 free-electron masses binds it by under 0.01 eV.", "At a charge of +1, it has 4 O at 1.37 to 3.15 Å, where Sr had 12 O at 2.53 to 3.03 Å (of which 8 O are now 3.02 to 4.31 Å away), and lies 1.6 Å off the site.", "With the Fermi level at the valence-band top, the formation energy is 8.72 eV at a charge of −1. By these runs that charge is never stable, and in a larger cell the defect may not keep it.", "O₂ is taken as no richer than at 1000 K and 1 bar, and all else is at 0 K. With the Fermi level less than 0.83 eV above the valence-band top its energy is below zero, so it would form until it had pushed the Fermi level back.", "In such a compound of Bi and Ta, HSE06's gap may be too wide as well as too narrow, and the levels' depths err with it. The edges' error also passes into the formation energies of charged states, and of those with a shallow or localised carrier.", "The chemical potentials rest on energies at 0 K in r²SCAN, by our DFT code, of the elements, the host and any competing phases, each relaxed within its symmetry and searched for lower magnetic states in small cells. Those phases were picked from lists of known and predicted crystals by earlier calculations and learned potentials' estimates, so one may have been missed. Unmeasured cells that seem to be only the host with a little of the guest weren't counted."], "on HSE06": ["Our DFT code then relaxed the perfect cell and four of the defect's structures in HSE06, on the same lattice. The perfect cell's atoms moved by up to 0.07 Å, which gained 0.29 eV, and the defect's structures were given the same moves beforehand. The valence-band top and the gap of 3.76 eV are HSE06's by our DFT code for the crystal's own cell, whose atoms were relaxed likewise, but on a k-mesh and with its symmetry kept. That narrowed the gap by 0.01 eV.", "At each structure's end our DFT code searched for a lower electronic state, with the net spin free. The atoms were held in that search, so it can miss a state that is lower only once they have moved. For the states that count it found none more than 0.03 eV lower.", "With r²SCAN, VASP also relaxed the states that are stable or nearly so in a larger supercell, of 252 atoms whose images lie 15.1 Å apart, and corrected them likewise. That changed their energies by −0.03 eV at +1. HSE06 wasn't run in that cell, and its energies at those charges are given the same changes. Any other charge takes the change of the nearest one that was repeated.", "As the Fermi level rises through the gap, the defect's charge goes from +1 to 0. (+1/0) is shallow: no deeper state of its electron was found, and a hydrogen-like model with a calculated band mass of 0.54 free-electron masses binds it by under 0.01 eV. No negative state was found to be stable in the gap.", "Counting from the valence-band top, the study from r²SCAN's energies, in HSE06's gap of 3.77 eV on r²SCAN's structure, has (+1/0) shallow, under 0.01 eV from the conduction-band bottom by a hydrogen-like model.", "At a charge of +1, it has 4 O at 1.36 to 3.12 Å, where Sr had 12 O at 2.52 to 3.03 Å (of which 8 O are now 3.00 to 4.33 Å away), and lies 1.6 Å off the site.", "The defect's own relaxation in HSE06 gained 0.05 eV at +1, 0.03 eV at 0 and 0.03 eV at −1.", "These further numbers aren't settled. Another state at a charge of 0 isn't counted, since some of the charge is in a band. If it is counted, then by HSE06's own states, at +1, 0 and −1, (+1/0) lies 0.25 eV inside the conduction band. The energy of so spread an electron depends on the cell. At its one k-point, the perfect crystal's lowest empty level lies 0.36 eV above the conduction-band bottom, and the electron gains up to 0.08 eV by exchange with itself.", "A shallow level's depth isn't the hybrid's own, since the model takes the mass and permittivity that the study in r²SCAN used. In such a compound of Bi and Ta, HSE06's gap may be too wide as well as too narrow, and the levels' depths err with it."], "on DD-RSH-CAM": ["Our DFT code then relaxed the perfect cell and four of the defect's structures in DD-RSH-CAM, on the same lattice. The perfect cell's atoms moved by up to 0.13 Å, which gained 1.07 eV, and the defect's structures were given the same moves beforehand. The valence-band top and the gap of 4.43 eV are DD-RSH-CAM's by our DFT code for the crystal's own cell, whose atoms were relaxed likewise, but on a k-mesh and with its symmetry kept. That narrowed the gap by 0.03 eV. DD-RSH-CAM's share of exact exchange falls from 100% at short range to 19% at long range, which is the inverse of the crystal's electronic permittivity, and is half way between at 0.3 Å. Where a band edge is made of d levels whose shell isn't full, DD-RSH-CAM's gap can be far too wide: by 1 to 3 eV in the monoxides from MnO to NiO (Liu et al., 2020, J. Phys.: Condens. Matter 32, 015502). In our tests it is 0.7 eV too wide in TiO₂, whose shell is empty, and in LiCoO₂, whose cobalt has no moment, it is 6.5 eV where HSE06 gives 4.2.", "At each structure's end our DFT code searched for a lower electronic state, with the net spin free. The atoms were held in that search, so it can miss a state that is lower only once they have moved. For the states that count it found none more than 0.03 eV lower.", "With r²SCAN, VASP also relaxed the states that are stable or nearly so in a larger supercell, of 252 atoms whose images lie 15.1 Å apart, and corrected them likewise. That changed their energies by −0.03 eV at +1. DD-RSH-CAM wasn't run in that cell, and its energies at those charges are given the same changes. Any other charge takes the change of the nearest one that was repeated.", "As the Fermi level rises through the gap, the defect's charge goes from +1 to 0. (+1/0) is shallow: no deeper state of its electron was found, and a hydrogen-like model with a calculated band mass of 0.54 free-electron masses binds it by under 0.01 eV. No negative state was found to be stable in the gap.", "Counting from the valence-band top, the study from r²SCAN's energies, in HSE06's gap of 3.8 eV, has (+1/0) shallow, under 0.01 eV from the conduction-band bottom by a hydrogen-like model.", "At a charge of +1, it has 3 O at 1.35 to 1.39 Å, where Sr had 12 O at 2.53 to 3.03 Å (of which 9 O are now 2.97 to 4.35 Å away), and lies 1.6 Å off the site.", "The defect's own relaxation in DD-RSH-CAM gained 0.14 eV at +1, 0.07 eV at 0 and 0.07 eV at −1.", "These further numbers aren't settled. Another state at a charge of 0 isn't counted, since some of the charge is in a band. If it is counted, then by DD-RSH-CAM's own states, at +1, 0 and −1, (+1/0) lies 0.02 eV inside the conduction band. The energy of so spread an electron depends on the cell. At its one k-point, the perfect crystal's lowest empty level lies 0.37 eV above the conduction-band bottom, and the electron gains up to 0.30 eV by exchange with itself.", "A shallow level's depth isn't the hybrid's own, since the model takes the mass and permittivity that the study in r²SCAN used."]}, "run_times": ["HSE06 single point, with a search for lower states, in our DFT code (112 atoms): 1,258 s on 8 vCPUs (AMD EPYC).", "HSE06 relaxation, with a search for lower states, in our DFT code, 5 runs (112 atoms): 1,532 to 11,070 s each on 8 vCPUs (AMD EPYC, Intel Xeon).", "HSE06 band edges of the host in our DFT code (28 atoms): 61 s on 16 vCPUs (AMD EPYC).", "HSE06 relaxation of the host's own cell in our DFT code (28 atoms): 318 s on 8 vCPUs (AMD EPYC).", "HSE06 band edges of the host in our DFT code (28 atoms): 111 s on 8 vCPUs (AMD EPYC).", "DD-RSH-CAM single point, with a search for lower states, in our DFT code (112 atoms): 2,037 s on 8 vCPUs (AMD EPYC).", "DD-RSH-CAM relaxation, with a search for lower states, in our DFT code, 5 runs (112 atoms): 2,692 to 14,789 s each on 8 vCPUs (AMD EPYC, Intel Xeon).", "DD-RSH-CAM band edges of the host in our DFT code (28 atoms): 129 s on 16 vCPUs (AMD EPYC).", "DD-RSH-CAM relaxation of the host's own cell in our DFT code (28 atoms): 524 s on 8 vCPUs (AMD EPYC).", "DD-RSH-CAM band edges of the host in our DFT code (28 atoms): 783 s on 8 vCPUs (Intel Xeon).", "HSE06 single point of a reference in our DFT code, 2 runs (1 to 12 atoms): 17 to 20 s each on 8 vCPUs (AMD EPYC).", "r²SCAN single point, with a search for lower states, in our DFT code, 2 runs (112 atoms): 135 to 255 s each on 8 vCPUs (AMD EPYC, Intel Xeon).", "r²SCAN single point of a reference in our DFT code, 2 runs (1 to 12 atoms): 3 to 4 s each on 8 vCPUs (AMD EPYC)."]}